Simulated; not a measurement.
{"formula": "Ta3TeI4Br3", "space_group": "P3m1", "property": "spin–orbit splittings at the band edges", "method": {"name": "r²SCAN with spin–orbit coupling", "program": "dft", "known_error": "In our tests on 11 semiconductors with no atom heavier than tellurium, r²SCAN's split-off energies were typically 5% under the measured ones (in Carrier and Wei, arXiv:cond-mat/0403409), while its gaps are usually too narrow, and its spin splittings have had only one test against measurement (Sakano et al., arXiv:1205.3005)."}, "notes": ["The bands, and so the gap, were made self-consistent with spin–orbit coupling, with no atom moved.", "Coordinates of k are in the reciprocal axes of the conventional cell."], "caution": "The crystal's structure or ground state is in some doubt; see the notes after the results.", "structure": {"cell": {"a": 7.482, "c": 6.822}, "sites": [["Ta", "3d", 0.1301, 0.8699, 0], ["Te", "1a", 0, 0, 0.3099], ["I", "1b", "1/3", "2/3", 0.7748], ["I", "3d", 0.502, 0.498, 0.2242], ["Br", "3d", 0.8356, 0.1644, 0.7551]], "relaxed_in": "r²SCAN+rVV10", "starting_structure": "a calculated one, made by putting other elements into a structure from the Materials Project or the Crystallography Open Database and relaxing it with the learned potential PET-OMat"}, "values": {"r²SCAN_gap_without_the_coupling_eV": 0.91, "r²SCAN_gap_with_the_coupling_eV": 0.87, "valence_top_at": "near k = (0, 0, 0.04)", "conduction_bottom_at": "near k = (0.25, 0, 0)", "valence_spin_splitting_meV": 10, "valence_spin_splitting_coefficient_α_eV_Å": 0.14, "conduction_spin_splitting_meV": 25}, "ground_state": {"method": "r²SCAN+rVV10", "program": "dft", "energy_above_hull_meV_per_atom": 0, "magnetic_order": "none"}, "notes_on_the_results": {"notes": ["Without the coupling, neither edge is a threefold level that lies clear of the other bands, so no split-off energy is given.", "Spins at the valence edge: the band's two branches lie 10 meV apart. The edge lies 0.038 Å⁻¹ from Γ, where time reversal makes them meet, and 3.0 meV higher than the band there. Near Γ they part by 2αk, with a linear coefficient α of 0.14 eV Å along [0 0 1] and next to nothing across it. The two branches carry next to no spin.", "Spins at the conduction edge: the band's two branches lie 25 meV apart. The edge is a valley away from the k-points at which time reversal makes them meet, so it has no linear coefficient. Of such points the band comes nearest to the edge at M, 5.7 meV higher, near which its branches part by 2αk, with α of 0.11 eV Å along [0 1 0], 0.07 roughly along [2 1 1], and next to nothing at right angles to both.", "The remaining notes are on the crystal's structure and ground state.", "At its size, the gap in r²SCAN+rVV10 is typically 20 to 40% too narrow, by our tests, and can be under half the real one."]}, "run_times": {"this_property": ["r²SCAN single point, 2 runs (11 atoms): 7 s (36 k-points) and 23 s (150 k-points) on 4 vCPUs (AMD EPYC).", "r²SCAN single point with band energies (11 atoms, 5×5×5 k-mesh, bands at 79 k-points): 14 s on 16 vCPUs (Intel Xeon).", "r²SCAN single point with band energies (11 atoms, 5×5×5 k-mesh, bands at 28 k-points): 33 s on 4 vCPUs (Intel Xeon).", "r²SCAN+SOC single point with band energies (11 atoms, 4×4×4 k-mesh, with a search for the band edges over many further k-points): 56 s on 16 vCPUs (Intel Xeon).", "Together these used 23 vCPU-minutes."]}}